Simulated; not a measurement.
{"formula": "Cu8GeSe6", "space_group": "Cc", "property": "orbital make-up of the electronic states", "method": {"name": "r²SCAN, with Löwdin's projections of the states", "program": "our DFT code", "known_error": "In our tests on 61 crystals, our DFT code and VASP agreed within 0.05 eV on a centre and 1 point on a share nine times in ten, but another choice of orbitals often changes a share by 10 to 60% of itself, and typically moves a centre by 0.1 eV, or by 0.3 for an early metal's d and 0.7 for a metal's p."}, "notes": ["Our DFT code projects the states on free atoms' orbitals, made orthogonal by Löwdin's method, and our own script averages over energy, so counts and shares are approximate.", "A shell's centre is the mean energy of the middle 80% of its filled states, over all its element's atoms, and its marks are the means around their 10% and 90% points. Its count includes its share of the bonds, so a formally empty shell has one too.", "Energies are from the valence-band top, and states are counted down to −12 eV, or −17 for Ge 4s, Ge 4p and Se 4p. A shell may have gaps between its marks, so its centre is a mean and needn't be a level. Weight in a distant band can pull a mark far out, and the centre too.", "The shares of the highest filled and the lowest empty state are means over any states that are degenerate with them. Those within 0.3 eV can differ, since a flatter band nearby can outweigh that state.", "The rest of the states lies in shells that aren't named, such as most elements' outer s, or in no orbital, as between the atoms. Most metals' empty p shells aren't projected on, so their neighbours' counts and shares take in part of that weight.", "These states are calculated without spin–orbit coupling, which would split Se 4p.", "The remaining notes are on the crystal's structure and ground state.", "r²SCAN puts Cu's and Ag's filled d levels too high, so such a compound's gap is typically 0.6 to 1.1 eV too narrow, and can close."], "structure": {"cell": {"a": 7.435, "b": 12.816, "c": 11.597, "beta": 90.53}, "sites": [["Cu", "4a", 0, 0.0236, 0], ["Cu", "4a", 0.0039, 0.3104, 0.6134], ["Cu", "4a", 0.0105, 0.0245, 0.2323], ["Cu", "4a", 0.2206, 0.0895, 0.6157], ["Cu", "4a", 0.2369, 0.2463, 0.9855], ["Cu", "4a", 0.2808, 0.2585, 0.497], ["Cu", "4a", 0.2856, 0.4092, 0.1151], ["Cu", "4a", 0.2895, 0.2527, 0.7297], ["Ge", "4a", 0.4963, 0.002, 0.8551], ["Se", "4a", 0.0043, 0.4977, 0.6533], ["Se", "4a", 0.0064, 0.318, 0.3999], ["Se", "4a", 0.0216, 0.1772, 0.1088], ["Se", "4a", 0.228, 0.0868, 0.4034], ["Se", "4a", 0.2723, 0.4165, 0.9005], ["Se", "4a", 0.4994, 0.3331, 0.2481]], "relaxed_in": "r²SCAN", "starting_structure": "a calculated one from the Alexandria database"}, "values": {"filled_shells": {"Cu 3d": {"electrons_per_atom": 9.8, "centre_eV": -2.12, "lower_mark_eV": -3.6, "upper_mark_eV": -1.0}, "Ge 4s": {"electrons_per_atom": 1.3, "centre_eV": -10.11, "lower_mark_eV": -15.1, "upper_mark_eV": -4.8}, "Ge 4p": {"electrons_per_atom": 2.3, "centre_eV": null, "lower_mark_eV": null, "upper_mark_eV": -1.8}, "Se 4p": {"electrons_per_atom": 4.7, "centre_eV": -3.82, "lower_mark_eV": -6.1, "upper_mark_eV": -0.7}}, "shares_within_0.3_eV_of_the_valence_band_top_percent": {"Cu 3d": 51, "Se 4p": 43, "Ge 4p": 1, "the rest": 5}, "shares_within_0.3_eV_of_the_conduction_band_bottom_percent": {"Se 4p": 43, "Ge 4s": 21, "Cu 3d": 13, "Ge 4p": 5, "the rest": 18}, "shares_of_the_highest_filled_state_percent": {"Cu 3d": 52, "Se 4p": 42, "the rest": 6}, "shares_of_the_lowest_empty_state_percent": {"Se 4p": 37, "Cu 3d": 16, "Ge 4s": 15, "Ge 4p": 3, "the rest": 29}}, "ground_state": {"method": "r²SCAN", "program": "our DFT code", "energy_above_hull_meV_per_atom": 72, "magnetic_order": "none"}, "notes_on_the_results": {"notes": ["Part of Ge 4p lies far down, among the s bands, which pull its lower mark down to −14.0 eV, and can pull its centre too, which comes out at −6.37 eV, so neither is given as a value."]}, "run_times": {"this_property": ["Our DFT code, r²SCAN single point with density of states (30 atoms, 75 k-points, 405-point k-mesh for the density of states): 4.6 min on 16 vCPUs (AMD EPYC)."]}}